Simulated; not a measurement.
{"formula": "Ti4As3", "space_group": "I-43d", "property": "electric field gradients and quadrupole couplings", "method": {"name": "r²SCAN", "program": "dft", "known_error": "In our tests on 74 crystals, 83 quadrupole couplings of various elements lay typically 10% from the measured ones, and within 25% four times in five, though small ones can be far off."}, "notes": ["The gradients are for atoms at rest. Vzz is the tensor's principal value of largest size. A coupling is the size of eQVzz/h, for the isotope's tabulated quadrupole moment Q (Stone, IAEA, INDC(NDS)-0833, 2021)."], "caution": "Some of these results are doubtful; see the notes after them.", "values": {"sites": {"Ti": {"Vzz_1e21_V_per_m2": 1.54, "asymmetry": 0.0, "isotope": "49Ti", "quadrupole_coupling_size_MHz": 9.2, "highest_NQR_line_MHz": 1.97}, "As": {"Vzz_1e21_V_per_m2": 5.34, "asymmetry": 0.0, "Vzz_axis": "along ⟨100⟩", "isotope": "75As", "quadrupole_coupling_size_MHz": 40.2, "highest_NQR_line_MHz": 20.1}}}, "structure": {"cell": {"a": 7.662}, "sites": [["Ti", "16c", 0.0751, 0.0751, 0.0751], ["As", "12a", 0.375, 0, 0.25]], "relaxed_in": "r²SCAN", "starting_structure": "a calculated one from the Materials Project"}, "ground_state": {"method": "r²SCAN", "program": "dft", "energy_above_hull_meV_per_atom": 39, "magnetic_order": "none"}, "notes_on_the_results": {"notes": ["Among the atoms of As, Vzz lies along 3 different directions.", "By Löwdin's projections, As's p orbital along the axis of Vzz holds 1.30 electrons, and the two across it 1.34 each on average. These counts move charge from anions to cations, so they compare only between sites with like neighbours, and to about 0.03 electron. In our tests an imbalance of under 0.2 electron followed the gradient poorly.", "At Ti, a coarser mesh of k-points may change the gradient by up to a quarter, or by 0.04 × 10²¹ V/m² where it is small."]}, "run_times": {"this_property": ["r²SCAN single point with electric field gradients, 2 runs (14 atoms): 18 s (8×8×8 k-mesh) and 26 s (10×10×10 k-mesh) on 4 vCPUs (AMD EPYC).", "r²SCAN single point (14 atoms, 8×8×8 k-mesh): 31 s on 4 vCPUs (AMD EPYC).", "Together these used 5.0 vCPU-minutes."]}}